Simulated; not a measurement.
{"formula": "CuAu6In", "space_group": "P4/mmm", "property": "Mössbauer parameters", "of": {"nucleus": "197Au"}, "method": {"name": "r²SCAN", "program": "dft", "known_error": "Those of linear gold(I) were 11 to 38% too small, and those of square-planar gold(III) up to 1.9 mm/s off, most of all where the measured one is near zero."}, "notes": ["Spin–orbit coupling is left out, which can move the gradients at and beside Au and In. In our tests it moved some heavy elements' by next to nothing, and Bi's in Bi₂Se₃ by over half."], "values": {"sites": {"Au1": {"isomer_shift_mm_per_s": null, "quadrupole_splitting_mm_per_s": -0.32, "Vzz_1e21_V_per_m2": -2.99, "asymmetry": 0, "Vzz_axis": "along c"}, "Au2": {"isomer_shift_mm_per_s": null, "quadrupole_splitting_mm_per_s": -0.97, "Vzz_1e21_V_per_m2": -9.16, "asymmetry": 0, "Vzz_axis": "along c"}, "Au3": {"isomer_shift_mm_per_s": null, "quadrupole_splitting_mm_per_s": -0.79, "Vzz_1e21_V_per_m2": -7.48, "asymmetry": 0.07, "Vzz_axis": "at right angles to c"}}}, "structure": {"cell": {"a": 4.129, "c": 8.106}, "sites": [["Cu", "1a", 0, 0, 0], ["Au", "1c", 0.5, 0.5, 0], ["Au", "1d", 0.5, 0.5, 0.5], ["Au", "4i", 0, 0.5, 0.2375], ["In", "1b", 0, 0, 0.5]], "relaxed_in": "r²SCAN", "starting_structure": "a calculated one from the Alexandria database"}, "ground_state": {"method": "r²SCAN", "program": "dft", "energy_above_hull_meV_per_atom": 21, "magnetic_order": "none"}, "notes_on_the_results": {"notes": ["The parameters are for atoms at rest. Velocities are for the γ ray of 77.3 keV. The splitting has the sign of eQVzz, for the ground level's tabulated quadrupole moment Q of +547 mb (Stone, IAEA, INDC(NDS)-0833, 2021). A site's number counts its element's sites in the structure's order.", "At Au1 the isomer shift comes out as −0.06 mm/s.", "At Au2 the isomer shift comes out as +0.38 mm/s.", "At Au3 the isomer shift comes out as +0.08 mm/s.", "By Löwdin's projections in the DFT code, Au1's d orbitals hold 9.75 electrons, and dxy + dx²−y² − (dxz + dyz)/2 − dz² is +0.02, with z along the axis of Vzz; Au2's d orbitals hold 9.72 electrons, and dxy + dx²−y² − (dxz + dyz)/2 − dz² is −0.04, with z along the axis of Vzz; Au3's d orbitals hold 9.75 electrons, and dxy + dx²−y² − (dxz + dyz)/2 − dz² is −0.01, with z along the axis of Vzz. These counts move charge from anions to cations, so they compare only between sites with like neighbours, and to about 0.03 electron. A positive imbalance makes Vzz more positive, but uneven p orbitals, which aren't counted, often outweigh it.", "The isomer shift is against a source in Pt, from the density at the nucleus by a straight line that is fitted to the measured shifts of 12 sites. It misses those by nearly a fifth of their range, so the shift isn't given as a value."]}, "run_times": {"this_property": ["r²SCAN single point with electric field gradients (8 atoms, 2,744 k-points): 43 s on 4 vCPUs (Intel Xeon).", "r²SCAN single point with electric field gradients on a coarser k-mesh as a check (8 atoms, 1,352 k-points): 52 s on 4 vCPUs (Intel Xeon).", "r²SCAN single point (8 atoms, 648 k-points): 25 s on 4 vCPUs (AMD EPYC).", "Together these used 8.0 vCPU-minutes."]}}